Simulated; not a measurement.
{"formula": "La3Mg2Co2", "space_group": "C2/m", "property": "plasma frequency and Fermi velocity", "method": {"name": "r²SCAN", "program": "The DFT code and BoltzTraP2 26.3.1", "known_error": "In our tests on 28 metals, its plasma frequencies missed the measured ones by 13% in the median and were mostly too high, most of all in the magnets Fe and FeSn, at 1.7 and 2.6 times the measured."}, "notes": ["BoltzTraP2 interpolated the bands from 2211 irreducible k-points. The sums over the Fermi surface are at 300 K, without spin–orbit coupling. The plasma frequency is Drude's, unscreened. All electrons are taken to have one mean free path λ, which isn't calculated. Correlations that make electrons heavier are left out.", "These are the figures of the magnetic order that is given, and can change much with that order.", "The remaining notes are on the crystal's structure and ground state.", "r²SCAN puts the magnetic metals Cr, Fe and Co too low in energy beside many of their compounds, so one that has been made can seem unstable, most of all where that element is among its competing phases.", "r²SCAN can give a metal moments that are too large, or that the real one lacks, and can choose the wrong order."], "caution": "The crystal's structure or ground state is in some doubt; see the notes after the results.", "structure": {"cell": {"a": 12.22, "b": 3.859, "c": 8.723, "beta": 112.98}, "sites": [["La", "2a", 0, 0, 0], ["La", "4i", 0.2112, 0, 0.6882], ["Mg", "4i", 0.481, 0, 0.6624], ["Co", "4i", 0.2978, 0, 0.0437]], "relaxed_in": "r²SCAN", "starting_structure": "a calculated one from the Alexandria database"}, "values": {"plasma_frequency_eV": 2.01, "rms_fermi_velocity_1e5_m_per_s": 2.28, "resistivity_times_mean_free_path_1e-16_ohm_m2": 30.5, "lowest_plasma_frequency_eV": 1.57, "highest_plasma_frequency_eV": 2.42, "resistivity_times_mean_free_path_along_best_axis_1e-16_ohm_m2": 23.5, "resistivity_times_mean_free_path_along_worst_axis_1e-16_ohm_m2": 45.5}, "ground_state": {"method": "r²SCAN", "program": "dft", "energy_above_hull_meV_per_atom": 118, "magnetic_order": "antiferromagnetic"}, "notes_on_the_results": {"notes": ["The plasma frequency is 2.42 eV along b, 1.95 at 14° from a and 1.57 at 14° from the normal to the ab plane, with a root mean square of 2.01. On their own k-mesh, these sums have 0.80 states per eV and atom at the Fermi level.", "The resistivity times λ is 23.5 × 10⁻¹⁶ Ω m² along b, 29.7 at 10° from a and 45.5 at 10° from the normal to the ab plane, with a harmonic mean of 30.5.", "The remaining notes are on the crystal's structure and ground state.", "The crystal's relaxation moved far from the starting structure.", "The crystal's relaxation began in space group P-1 with 7 atoms in the primitive cell, and ended within 0.03 Å of the higher symmetry of space group C2/m."]}, "run_times": {"this_property": ["r²SCAN single point with band energies, 11 runs (14 atoms, 280 k-points, spin-polarised): from 89 s (bands at 102 k-points) to 2.5 min (bands at 552 k-points) on 16 vCPUs (AMD EPYC), summing to 22 min.", "BoltzTraP2, band interpolation and Boltzmann transport, 4 runs (14 atoms): from 5 s (18 bands, 102 irreducible k-points) to 28 s (20 bands, 2,211 irreducible k-points) on 4 vCPUs (AMD EPYC), summing to 46 s.", "Together these used 5.9 vCPU-hours."]}}